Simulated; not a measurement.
{"formula": "FrYPo2", "space_group": "P6_3/mmc", "property": "refractive index and optical absorption", "method": {"name": "r²SCAN+rVV10 by independent particles, moved to HSE06's gap, without excitons, local fields, phonons or spin–orbit coupling", "program": "dft", "known_error": "In our test on PbTe, whose gap spin–orbit coupling nearly closes, this method falsely made it a solar cell of 28% efficiency."}, "notes": ["If p, d or f levels of Po form a band edge, spin–orbit coupling mixes them, which can shrink the spread between polarisations.", "The onsets share the error of HSE06's gap. We have no test against measurement on compounds of Po or At, and in our tests on 56 of Tl, Pb or Bi, HSE06 without spin–orbit coupling missed the measured gap by 0.5 eV on average, and was usually too wide.", "The remaining notes are on the crystal's structure and ground state.", "Nearly all the compounds of Fr and Po from which the hull is built are copies of like elements' compounds, so a missing competing phase is likelier than usual.", "Without spin–orbit coupling, the gap in r²SCAN+rVV10 of a compound of Pb, Bi or Po can be far wider than the real one, as it is in PbTe and Bi₂Te₃.", "With spin–orbit coupling a gap in r²SCAN+rVV10 is usually too narrow, so it needn't be nearer the real one than the gap without."], "caution": "Some of these results are doubtful; see the notes after them.", "values": {"refractive_index_at_long_wavelengths": 2.67, "electronic_permittivity": 7.13, "refractive_index_at_589_nm": 3.22, "refractive_index_at_589_nm_by_polarisation": {"across c": 3.24, "along c": 3.18}, "birefringence_at_long_wavelengths": 0.082, "birefringence_at_589_nm": 0.063, "abbe_number": null, "onset_of_direct_absorption_at_1_per_μm_eV": 2.15, "onset_above_band_gap_eV": 0.43, "onset_of_direct_absorption_at_10_per_μm_eV": 2.56, "direct_absorption_at_589_nm_per_μm": 0.45, "efficiency_of_an_ideal_solar_cell_0.5_μm_thick_by_direct_absorption_percent": 16.3}, "structure": {"cell": {"a": 4.605, "c": 18.395}, "sites": [["Fr", "2c", "1/3", "2/3", 0.25], ["Y", "2a", 0, 0, 0], ["Po", "4f", "1/3", "2/3", 0.5954]], "relaxed_in": "r²SCAN+rVV10", "starting_structure": "a guess, made by putting other elements into another crystal's structure, with its cell estimated from like compounds, by learned potentials and a fit to DFT's volumes"}, "ground_state": {"method": "r²SCAN+rVV10", "program": "dft", "energy_above_hull_meV_per_atom": 0, "magnetic_order": "none"}, "notes_on_the_results": {"notes": ["Spin–orbit coupling takes much of HSE06's gap, so this spectrum, which lacks it, may be far from the real one.", "Every transition is moved up by 0.25 eV, which makes the least direct gap 1.88 eV, as in HSE06. The band gap in HSE06 is 1.72 eV, and without phonons nothing is absorbed between the two.", "The transition across r²SCAN+rVV10's least direct gap, at Γ, is allowed: its Kane energy 2|p|²/m is 1.46 eV, as a mean over polarisations (2.2 across c and 0.00 along c). That is summed over the 4 transitions within about 0.03 eV of the lowest.", "Some polarisation reaches 1 per μm at 2.13 eV, and at 2.52 eV all of them do, a spread of 0.39 eV. By axis, it is first reached at 2.52 eV across c and 2.13 eV along c.", "Up to 9 eV, the mean ε₂, smoothed by 0.1 eV, has peaks of 12 at 2.8 eV and 9.8 at 4.9 eV.", "Light of 589 nm lies above the direct gap, so the index there is the real part of a complex one, which we haven't tested and which can change fast with the wavelength. The mean index rises by 1.2551 from 656 to 486 nm, for an Abbe number of 1.8, which doesn't count, since the crystal absorbs at or near those wavelengths.", "Sunlight (AM1.5G) offers 22.0 mA/cm² above the band gap of 1.72 eV, of which a film 500 nm thick on a mirror, with no reflection at its front, absorbs 12.6 by direct transitions. With only the radiative loss of a perfect absorber with that gap, a film's efficiency would be 16.3%.", "Spin–orbit coupling, which is left out, narrows the least direct gap by 0.86 eV, and may move the onsets by as much. The absorption at 589 nm could then be much stronger. A solar cell's efficiency could be far from this one."]}, "run_times": {"this_property": ["HSE06 single point (8 atoms, 72 k-points): 21 s on 16 vCPUs (Intel Xeon).", "r²SCAN+rVV10 single point with independent-particle optics, 2 runs (8 atoms, 72 k-points): 51 s (1 k-point for the optics, 29 empty bands) and 9.9 min (67 empty bands, k·p interpolation between the k-points) on 4 vCPUs (Intel Xeon).", "Together these used 49 vCPU-minutes."]}}